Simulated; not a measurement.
{"formula": "RbCuScSe3", "space_group": "Cmcm", "property": "orbital make-up of the electronic states", "method": {"name": "r²SCAN+rVV10, with Löwdin's projections of the states", "program": "our DFT code", "known_error": "In our tests on 61 crystals, our DFT code and VASP agreed within 0.05 eV on a centre and 1 point on a share nine times in ten, but another choice of orbitals often changes a share by 10 to 60% of itself, and typically moves a centre by 0.1 eV, or by 0.3 for an early metal's d and 0.7 for a metal's p."}, "notes": ["Our DFT code projects the states on free atoms' orbitals, made orthogonal by Löwdin's method, and our own script averages over energy, so counts and shares are approximate.", "A shell's centre is the mean energy of the middle 80% of its filled states, over all its element's atoms, and its marks are the means around their 10% and 90% points. Its count includes its share of the bonds, so a formally empty shell has one too.", "Energies are from the Fermi level, and states are counted down to −12 eV, or −17 for Rb 4p, Sc 3d and Se 4p. A shell may have gaps between its marks, so its centre is a mean and needn't be a level. Weight in a distant band can pull a mark far out, and the centre too.", "Densities of states are of both spins, and are converged to about 5%, except beside narrow peaks and in dips. Those at the Fermi level are averaged over about 0.1 eV, so beside a steep edge they take in its tail.", "The empty d shell of Rb isn't projected on, though those of Ca, Sr and Ba are. So the other atoms' figures take in part of that weight, and can read up to about a fifth higher than they would beside one of those three.", "The rest of the states lies in shells that aren't named, such as most elements' outer s, or in no orbital, as between the atoms. Most metals' empty p shells aren't projected on, so their neighbours' counts and shares take in part of that weight.", "The d shell of Sc is wide enough to take in part of the neighbours' states, so its weight in the filled states and at the Fermi level can be too high.", "These states are calculated without spin–orbit coupling, which would split Rb 4p and Se 4p."], "values": {"filled_shells": {"Rb 4p": {"electrons_per_atom": 6.0, "centre_eV": -10.57, "lower_mark_eV": -10.9, "upper_mark_eV": -10.5}, "Cu 3d": {"electrons_per_atom": 9.6, "centre_eV": -2.28, "lower_mark_eV": -3.4, "upper_mark_eV": -0.6}, "Sc 3d": {"electrons_per_atom": 1.7, "centre_eV": null, "lower_mark_eV": null, "upper_mark_eV": -0.6}, "Se 4p": {"electrons_per_atom": 4.8, "centre_eV": -2.19, "lower_mark_eV": -4.0, "upper_mark_eV": -0.4}}, "states_at_the_fermi_level_per_eV_per_atom": 0.6, "mean_states_per_eV_per_atom_in_ranges_from_the_fermi_level": {"−1.5 to 0 eV": 0.95, "−0.3 to 0 eV": 1.07, "0 to 0.3 eV": 0.31, "0 to 1.5 eV": 0.11}, "shares_at_the_fermi_level_percent": {"Se 4p": 69, "Cu 3d": 24, "Sc 3d": 4, "the rest": 3}, "states_at_the_fermi_level_per_eV_per_atom_of_its_element": {"Cu 3d": 0.86, "Sc 3d": 0.15, "Se 4p": 0.82}}, "structure": {"cell": {"a": 3.806, "b": 15.406, "c": 10.186}, "sites": [["Rb", "4c", 0, 0.2538, 0.25], ["Cu", "4c", 0, 0.5344, 0.25], ["Sc", "4a", 0, 0, 0], ["Se", "4c", 0, 0.9376, 0.25], ["Se", "8f", 0, 0.3807, 0.5546]], "relaxed_in": "r²SCAN+rVV10", "starting_structure": "a calculated one from the Alexandria database"}, "ground_state": {"method": "r²SCAN+rVV10", "program": "our DFT code", "energy_above_hull_meV_per_atom": 16, "magnetic_order": "none"}, "notes_on_the_results": {"notes": ["Part of Sc 3d lies far down, among the s bands, which pull its lower mark down to −8.2 eV, and can pull its centre too, which comes out at −2.21 eV, so neither is given as a value.", "Within 1.5 eV of the Fermi level the density of states, per eV and atom and averaged over about 0.1 eV, is highest (1.15) at −1.10 eV. It stays above half of that from −2.03 to +0.03 eV, which reaches beyond those 1.5 eV. Within 1.5 eV of the Fermi level it is lowest (0.000) at the upper end of that range."]}, "run_times": {"this_property": ["Our DFT code, r²SCAN+rVV10 single point with density of states (12 atoms, 400 k-points, 2,268-point k-mesh for the density of states): 88 s on 16 vCPUs (Intel Xeon)."]}}